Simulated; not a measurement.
{"formula": "NaPN2", "space_group": "I-42d", "property": "electric field gradients and quadrupole couplings", "method": {"name": "r²SCAN", "program": "dft", "known_error": "In our tests on 74 crystals, 83 quadrupole couplings of various elements lay typically 10% from the measured ones, and within 25% four times in five, though small ones can be far off."}, "notes": ["The gradients are for atoms at rest. Vzz is the tensor's principal value of largest size. A coupling is the size of eQVzz/h, for the isotope's tabulated quadrupole moment Q (Stone, IAEA, INDC(NDS)-0833, 2021).", "The remaining notes are on the crystal's structure and ground state.", "The measured crystal that matches it was made under high pressure, and may be only metastable at normal pressure.", "The gap in r²SCAN is typically 20 to 30% too narrow, by our tests."], "structure": {"cell": {"a": 4.959, "c": 6.983}, "sites": [["Na", "4a", 0, 0, 0], ["P", "4b", 0, 0, 0.5], ["N", "8d", 0.3741, 0.25, 0.125]], "relaxed_in": "r²SCAN", "starting_structure": "a measured one from the Crystallography Open Database"}, "values": {"sites": {"Na": {"Vzz_1e21_V_per_m2": 1.57, "asymmetry": 0.0, "Vzz_axis": "along c", "isotope": "23Na", "quadrupole_coupling_size_MHz": 3.94, "highest_NQR_line_MHz": 1.97}, "P": {"Vzz_1e21_V_per_m2": 0.36, "asymmetry": 0.0}, "N": {"Vzz_1e21_V_per_m2": 6.13, "asymmetry": 0.1, "isotope": "14N", "quadrupole_coupling_size_MHz": 3.03, "highest_NQR_line_MHz": 2.35}}}, "ground_state": {"method": "r²SCAN", "program": "dft", "energy_above_hull_meV_per_atom": 0, "magnetic_order": "none"}, "run_times": {"this_property": ["r²SCAN single point with electric field gradients (8 atoms, 432 k-points): 6 s on 4 vCPUs (AMD EPYC)."]}}